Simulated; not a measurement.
{"formula": "Mg2HgSe3", "space_group": "Cc", "property": "quasiparticle band gap", "method": {"name": "G₀W₀ from r²SCAN, without phonons or spin–orbit coupling, but for the values that name the coupling", "program": "dft", "known_error": "In our tests on 16 semiconductors with heavy atoms, none an oxide, G₀W₀ from r²SCAN missed the measured band gap by 0.2 eV on average without spin–orbit coupling, and by 0.13 with it."}, "notes": ["For the gap with spin–orbit coupling, each band edge is moved as the coupling moves it in r²SCAN.", "Excitons absorb light below this gap: by some tens of meV in a covalent semiconductor, by up to several tenths of an eV in an oxide, and by 1 to 4 eV where molecular ions or separate groups, such as NO₂⁻ or VO₄³⁻, hold them.", "The DFT code gives the quasiparticle levels, and our own scripts extrapolate them in plane waves and k-points and interpolate them onto a denser mesh of k-points.", "Coordinates of k are in the reciprocal axes of the conventional cell."], "caution": "Some of these results are doubtful; see the notes after them.", "values": {"band_gap_eV": 2.69, "gap_type": "direct, or nearly so", "valence_top_at": "Γ", "conduction_bottom_at": "Γ", "least_direct_gap_eV": 2.69, "numerical_error_eV": 0.07, "quasiparticle_weight_at_valence_top": 0.77, "quasiparticle_weight_at_conduction_bottom": 0.8, "gap_between_the_same_states_in_r²SCAN_eV": 1.77, "gap_between_the_same_states_with_bare_exchange_eV": 7.5, "band_gap_with_spin_orbit_eV": 2.6, "least_direct_gap_with_spin_orbit_eV": 2.6}, "structure": {"cell": {"a": 7.337, "b": 12.709, "c": 7.361, "beta": 109.6}, "sites": [["Mg", "4a", 0, 0.0821, 0], ["Mg", "4a", 0.0043, 0.2491, 0.5003], ["Hg", "4a", 0.0036, 0.4137, -0.0001], ["Se", "4a", 0.3707, 0.0876, 0.116], ["Se", "4a", 0.3745, 0.2571, 0.6309], ["Se", "4a", 0.3896, 0.4161, 0.1309]], "relaxed_in": "r²SCAN+rVV10", "starting_structure": "a calculated one from the Alexandria database"}, "ground_state": {"method": "r²SCAN+rVV10", "program": "dft", "energy_above_hull_meV_per_atom": 33, "band_gap_eV": 1.73, "band_gap_with_spin_orbit_eV": 1.63, "magnetic_order": "none"}, "notes_on_the_results": {"notes": ["G₀W₀ starts from r²SCAN without rVV10, whose gap on this structure is 1.77 eV.", "Other k-points, in another valley or along a flat band, lie so near an edge in energy that whether the gap is direct is too close to tell. Taken at face value, the valence band is 0.01 eV lower at the zone-boundary point k = (0, 1, 0) than at Γ.", "On 24 k-points, with the screening and the empty bands cut off at 100 eV, G₀W₀'s gap is an unconverged 2.54 eV. Extrapolating the mesh, from 8 and 24 points, changes that by +0.05 eV. Extrapolating the basis, by runs with harder PAW files and cutoffs of up to 260 eV on a coarser mesh, and by a remainder that is fitted to higher cutoffs in small cells, changes it by +0.11 eV. The numerical error is about ±0.07 eV, mostly from the basis."]}, "run_times": {"this_property": ["G₀W₀@r²SCAN quasiparticle energies with their ground state, 3 runs (12 atoms): from 11 s (4 k-points, 822 bands, 100 eV screening cutoff) to 22 s (2×2×2 k-mesh, 822 bands, 100 eV screening cutoff) on 4 vCPUs (AMD EPYC), summing to 53 s.", "G₀W₀@r²SCAN quasiparticle energies with their ground state, 2 runs (12 atoms): 24 s (4 k-points, 1,644 bands, 165 eV screening cutoff) and 51 s (24 k-points, 822 bands, 100 eV screening cutoff) on 16 vCPUs.", "G₀W₀@r²SCAN quasiparticle energies with their ground state (12 atoms, 4 k-points, 3,166 bands, 260 eV screening cutoff): 50 s on 60 vCPUs (AMD EPYC).", "r²SCAN+rVV10 single point with band energies (12 atoms, 3×3×3 k-mesh, bands at 6 k-points): 17 s on 4 vCPUs (Intel Xeon Platinum 8124M).", "r²SCAN single point, 2 runs (12 atoms): 9 s (3×3×3 k-mesh) and 46 s (5×5×5 k-mesh) on 4 vCPUs.", "r²SCAN single point with band energies, 2 runs (12 atoms, 3×3×3 k-mesh): 12 s (bands at 13 k-points) and 52 s (bands at 78 k-points) on 4 vCPUs.", "r²SCAN+SOC single point with band energies (12 atoms, 3×3×3 k-mesh, with a search for the band edges over many further k-points): 22 s on 16 vCPUs (Intel Xeon).", "Together these used 88 vCPU-minutes."]}}